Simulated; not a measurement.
{"formula": "CoFe3V2(PO4)6", "space_group": "P1", "property": "band gap", "method": {"name": "HSE06, without phonons or spin–orbit coupling", "program": "dft", "known_error": "In our tests on 44 magnetic insulators of 3d metals, HSE06 missed the measured gap, mostly an edge of absorption, by 0.7 eV on average, and was usually too wide."}, "notes": ["The least direct gap is taken within one spin.", "Excitations within a partly filled d shell can absorb light far below this gap.", "Coordinates of k are in the reciprocal axes of the conventional cell.", "The remaining notes are on the crystal's structure and ground state.", "r²SCAN+U can choose the wrong magnetic order, or give one to a crystal that really has none.", "With a U, an order of the d orbitals can distort a crystal far more than it really does."], "caution": "The crystal's structure or ground state is in some doubt; see the notes after the results.", "structure": {"cell": {"a": 8.272, "b": 8.294, "c": 8.388, "alpha": 61.8, "beta": 61.87, "gamma": 62.32}, "sites": [["Co", "1a", 0, 0, 0], ["Fe", "1a", 0.2907, 0.2926, 0.2952], ["Fe", "1a", 0.5018, 0.5007, 0.4992], ["Fe", "1a", 0.7916, 0.7933, 0.7954], ["V", "1a", 0.1444, 0.1466, 0.1466], ["V", "1a", 0.6469, 0.647, 0.6477], ["P", "1a", 0.0984, 0.695, 0.3968], ["P", "1a", 0.1944, 0.6006, 0.8971], ["P", "1a", 0.3944, 0.0968, 0.6955], ["P", "1a", 0.5985, 0.8978, 0.1949], ["P", "1a", 0.6957, 0.3973, 0.0991], ["P", "1a", 0.8969, 0.1961, 0.6004], ["O", "1a", 0.0409, 0.6452, 0.8203], ["O", "1a", 0.0509, 0.2095, 0.3985], ["O", "1a", 0.0854, 0.8981, 0.2423], ["O", "1a", 0.1408, 0.54, 0.3236], ["O", "1a", 0.1531, 0.754, 0.9725], ["O", "1a", 0.2056, 0.3968, 0.0512], ["O", "1a", 0.2384, 0.0818, 0.8963], ["O", "1a", 0.2535, 0.652, 0.4711], ["O", "1a", 0.3248, 0.1383, 0.5387], ["O", "1a", 0.3946, 0.0514, 0.2073], ["O", "1a", 0.3989, 0.5873, 0.7429], ["O", "1a", 0.4676, 0.254, 0.6537], ["O", "1a", 0.5397, 0.322, 0.142], ["O", "1a", 0.5496, 0.8936, 0.711], ["O", "1a", 0.5848, 0.7434, 0.3958], ["O", "1a", 0.6443, 0.824, 0.0402], ["O", "1a", 0.6526, 0.469, 0.2548], ["O", "1a", 0.7096, 0.5525, 0.8984], ["O", "1a", 0.7426, 0.4003, 0.5848], ["O", "1a", 0.7551, 0.9738, 0.153], ["O", "1a", 0.8193, 0.0418, 0.6439], ["O", "1a", 0.8943, 0.708, 0.5516], ["O", "1a", 0.8995, 0.2433, 0.0843], ["O", "1a", 0.9692, 0.1559, 0.7549]], "relaxed_in": "r²SCAN+U (U = 2.3 eV on Co, 2.5 eV on Fe and 1 eV on V)", "starting_structure": "a calculated one from the Alexandria database"}, "values": {"band_gap_eV": 2.7, "gap_type": "between opposite spins", "valence_top_at": "zone-boundary point k = (0.5, 0, 0.5)", "conduction_bottom_at": "zone-boundary point k = (0.5, 0.5, 0)", "least_direct_gap_eV": 2.75, "least_direct_gap_at": "zone-boundary point k = (0, 0, 0.5)", "sizes_of_the_largest_moments_within_atomic_spheres_μB": {"Fe": 4.01, "Co": 3.09, "V": 1.59, "O": 0.12}}, "ground_state": {"method": "r²SCAN+U", "program": "dft", "energy_above_hull_meV_per_atom": 69, "band_gap_eV": 1.23, "magnetic_order": "ferrimagnetic", "kind_of_order_is_decided_in_this_method": false}, "notes_on_the_results": {"notes": ["The valence top is in the minority spin, and the conduction bottom in the other.", "The remaining notes are on the crystal's structure and ground state.", "The crystal's relaxation began in space group R3 with 36 atoms in the primitive cell, and didn't keep that symmetry.", "The magnetic order is undecided, since the lowest states are too close to rank with confidence."]}, "run_times": {"this_property": ["HSE06 single point with band energies (36 atoms, 3×3×3 k-mesh, bands at 8 k-points, spin-polarised): 3.2 min on 32 vCPUs (AMD EPYC)."]}}